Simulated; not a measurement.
{"formula": "Ti2VO2(PO4)2", "space_group": "P2_1/c", "property": "electronic permittivity and Born charges", "method": {"name": "HSE06 perturbation theory, with the ions held, on the structure from r²SCAN+U (U = 1.4 eV on Ti and 1 eV on V), in its magnetic order", "program": "dft", "known_error": "In our tests of HSE06 on 15 magnetic insulators, beside four in which it gave no value or didn't finish, the electronic permittivity was typically 6% from the measured one, and no crystal's mean error was much over 10%, except in two compounds of Eu, whose values were 20 and 51% too high."}, "notes": ["The indices and the reflectance, at normal incidence, hold well below the gap and above the vibrations, and the polarisability is by Clausius and Mossotti's relation. A single permittivity is a mean over directions, and the single index and the reflectance follow from the mean electronic permittivity. The principal indices are listed lowest first, and the birefringence is their spread.", "Tensors have x along a and y in the plane of a and b, and a Born tensor is that of the atom at its site's listed position, with a row for each direction of the field. An element's sites are numbered in the structure's order.", "The structure's stability wasn't tested in HSE06.", "The remaining notes are on the crystal's structure and ground state.", "In our tests on oxides, the gap in r²SCAN with a U missed measured ones by 0.5 eV on average, and was about as often too wide as too narrow.", "r²SCAN+U can choose the wrong magnetic order, or give one to a crystal that really has none."], "caution": "Some of these results are doubtful; see the notes after them.", "structure": {"cell": {"a": 7.377, "b": 7.442, "c": 7.334, "beta": 119.29}, "sites": [["Ti", "4e", 0.2658, 0.2239, 0.7901], ["V", "2a", 0, 0, 0], ["P", "4e", 0.2476, 0.6221, 0.9982], ["O", "4e", 0.0589, 0.7482, 0.909], ["O", "4e", 0.2224, 0.0041, 0.3201], ["O", "4e", 0.2309, 0.1621, 1.0026], ["O", "4e", 0.2598, 0.5101, 0.1786], ["O", "4e", 0.4419, 0.7374, 0.0744]], "relaxed_in": "r²SCAN+U (U = 1.4 eV on Ti and 1 eV on V)", "starting_structure": "a guess, made by putting other elements into another crystal's structure, and relaxing or resizing it with learned potentials"}, "values": {"electronic_permittivity": 4.16, "refractive_index": 2.04, "principal_refractive_indices": [1.953, 2.009, 2.149], "birefringence": 0.196, "reflectance_below_the_gap": 0.117, "electronic_polarisability_Å3_per_formula_unit": 21.5, "electronic_permittivity_tensor": [[4.2, 0, -0.4], [0, 4.03, 0], [-0.4, 0, 4.24]], "born_charges_e": [{"site": "Ti", "mean": 5.52, "tensor": [[5.7, -0.11, -0.76], [0.43, 4.85, 0.11], [-0.63, -0.12, 6.0]]}, {"site": "V", "mean": 1.5, "tensor": [[1.42, -0.36, -0.22], [-0.28, 1.59, -0.32], [-0.12, -0.48, 1.5]]}, {"site": "P", "mean": 4.61, "tensor": [[4.88, 0.87, 0.25], [0.28, 4.61, -0.46], [0.29, 0.27, 4.32]]}, {"site": "O1", "mean": -2.01, "tensor": [[-2.31, 0.61, -0.69], [0.95, -2.17, 0.3], [-0.64, 0.07, -1.54]]}, {"site": "O2", "mean": -1.97, "tensor": [[-1.17, -0.11, 0.03], [-0.38, -2.3, 0.48], [0.2, 0.99, -2.46]]}, {"site": "O3", "mean": -2.32, "tensor": [[-2.38, -0.2, 1.88], [-0.64, -1.21, 0.4], [1.62, 0.05, -3.38]]}, {"site": "O4", "mean": -2.19, "tensor": [[-1.51, -1.18, 0.74], [-0.68, -2.94, 1.39], [0.41, 1.17, -2.13]]}, {"site": "O5", "mean": -2.37, "tensor": [[-3.91, -1.21, -1.34], [-1.09, -1.63, -0.43], [-1.19, -0.45, -1.58]]}]}, "ground_state": {"method": "r²SCAN+U", "program": "dft", "energy_above_hull_meV_per_atom": 0, "magnetic_order": "antiferromagnetic", "kind_of_order_is_decided_in_this_method": false}, "notes_on_the_results": {"notes": ["Where the gap without exact exchange is narrow or closed, as it is here, HSE06's electronic permittivity can be far off.", "The remaining notes are on the crystal's structure and ground state.", "The magnetic order is undecided, since the lowest states are too close to rank with confidence.", "The gap depends on the order: in r²SCAN+U and on the same k-points, another state, with a net moment of 3.0 μB per formula unit, has a gap that is 0.06 eV narrower."]}, "run_times": {"this_property": ["HSE06 single point (30 atoms, 3×3×3 k-mesh, spin-polarised): 96 s on 16 vCPUs (Intel Xeon).", "HSE06 DFPT permittivity and Born charges with their ground state (30 atoms, 3×3×3 k-mesh, further k-points of its own for the field's response, spin-polarised): 23 min on 32 vCPUs (Intel Xeon).", "Together these used 13 vCPU-hours."]}}